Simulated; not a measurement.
{"formula": "Rb6H4Se", "space_group": "Cmcm", "property": "Bader charges", "method": {"name": "r²SCAN+rVV10, with Bader's analysis of the density", "program": "our DFT code", "known_error": "In our tests on over 100 crystals, our DFT code's and VASP's mean charges of an element differed by 0.01 e in the median, and by about 0.3 e at most, in perchlorates, where our DFT code's match a calculation with all the electrons."}, "notes": ["A Bader charge is not an oxidation state: in a salt it's usually smaller, and in an alloy it also counts how the atoms share the space.", "Our own script averages the atoms' charges, and gives any maximum of the density on a bond between two like atoms of a non-metal or metalloid to those atoms.", "The remaining notes are on the crystal's structure and ground state.", "The gap in r²SCAN+rVV10 is typically 20 to 30% too narrow, by our tests."], "values": {"mean_charges_e": {"Rb": 0.76, "H": -0.77, "Se": -1.5}, "mean_basin_volumes_Å3": {"Rb": 32.0, "H": 21.3, "Se": 50.2}}, "structure": {"cell": {"a": 4.517, "b": 13.592, "c": 21.398}, "sites": [["Rb", "4a", 0, 0, 0], ["Rb", "4c", 0, 0.1609, 0.25], ["Rb", "8f", 0, 0.2689, 0.587], ["Rb", "8f", 0, 0.4522, 0.1577], ["H", "8f", 0, 0.0932, 0.1223], ["H", "8f", 0, 0.3623, 0.0383], ["Se", "4c", 0, 0.8371, 0.25]], "relaxed_in": "r²SCAN+rVV10", "starting_structure": "a calculated one from the Alexandria database"}, "ground_state": {"method": "r²SCAN+rVV10", "program": "our DFT code", "energy_above_hull_meV_per_atom": 30, "magnetic_order": "none"}, "run_times": {"this_property": ["Our DFT code, r²SCAN+rVV10 single point with Bader charges (22 atoms, 96 k-points): 21 s on 16 vCPUs (Intel Xeon)."]}}